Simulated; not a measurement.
{"formula": "LiErO2", "space_group": "I4_1/amd", "property": "phonon spectrum", "method": {"name": "harmonic phonons by finite displacements in r²SCAN", "program": "Our DFT code for the forces and phonopy 4.13 for the interpolation, with our own scripts for the force constants and sums", "known_error": "In our tests of r²SCAN, 11 of 136 crystals with a measured structure had an imaginary mode, and in 7 crystals whose lowest mode was at 20i to 73i cm⁻¹, VASP's lay within 9 cm⁻¹ of it."}, "notes": ["The LO–TO splitting is from Born charges and ε∞ found by perturbation theory in our DFT code with r²SCAN.", "The optical frequencies at Γ are without the shift of the longitudinal modes.", "The zone's boundary is listed only where a wave doubles the cell.", "A negative frequency is an imaginary one.", "Wavevectors q are in the reciprocal axes of the conventional cell.", "Our tests of these vibrations against measurement had no crystal with a partly filled 4f shell in the core.", "The remaining notes are on the crystal's structure and ground state.", "A real form can lie above another if it is made at high pressure or temperature. DFT can also misrank two forms, as r²SCAN puts rutile above anatase, and hcp Co above bcc.", "Er is calculated as trivalent, with its 4f electrons held in the core, so their moment and levels are left out. Its PAW file is pslibrary's, regenerated with an added f projector that was set by agreement with VASP.", "The gap in r²SCAN is usually too narrow, but the 4f levels that are left out, above all Pr's and Tb's, can really lie inside a wide gap, and make the real one narrower still."], "caution": "Some of these results are doubtful; see the notes after them.", "structure": {"origin_choice": 2, "cell": {"a": 4.384, "c": 10.214}, "sites": [["Li", "4a", 0, 0.75, 0.125], ["Er", "4b", 0, 0.25, 0.375], ["O", "8e", 0, 0.25, 0.1525]], "relaxed_in": "r²SCAN", "starting_structure": "a measured one from the Crystallography Open Database"}, "values": {"has_imaginary_modes": true, "most_imaginary_frequency_cm-1": -22, "most_imaginary_at": "q = (2/5, 2/5, 0)", "highest_frequency_cm-1": 696, "optical_frequencies_at_gamma_cm-1": [89, 89, 128, 129, 129, 148, 148, 186, 206, 285, 316, 316, 329, 329, 404, 413, 475, 475, 475, 522, 522], "highest_longitudinal_frequency_at_gamma_cm-1": 692, "frequencies_at_zone_boundary_cm-1": {"q = (1/2, 1/2, 0)": [32, 32, 96, 96, 137, 137, 159, 159, 193, 193, 316, 316, 323, 323, 348, 348, 414, 414, 420, 420, 542, 542, 676, 676], "q = (1/2, 0, 1/2)": [67, 92, 136, 139, 146, 150, 154, 154, 187, 217, 249, 250, 292, 324, 326, 357, 359, 398, 414, 450, 455, 513, 636, 677], "q = (0, 0, 1)": [67, 67, 102, 102, 111, 111, 123, 123, 145, 145, 160, 160, 300, 300, 344, 344, 368, 368, 461, 461, 530, 530, 536, 536]}, "dispersion_cm-1": {"(ζ, 0, 0)": {"ζ = 0": [0, 0, 0, 89, 89, 128, 129, 129, 148, 186, 206, 258, 285, 316, 329, 329, 335, 404, 413, 475, 475, 522, 522, 692], "ζ = 1/4*": [57, 66, 86, 112, 139, 142, 145, 151, 165, 198, 200, 276, 290, 322, 328, 340, 343, 387, 411, 463, 469, 519, 585, 697], "ζ = 1/2": [88, 92, 96, 135, 148, 150, 151, 172, 185, 202, 232, 276, 288, 325, 336, 343, 358, 412, 412, 446, 455, 513, 636, 677], "ζ = 3/4*": [83, 85, 88, 127, 129, 143, 149, 155, 170, 170, 180, 205, 298, 310, 347, 351, 357, 379, 442, 462, 463, 527, 601, 625], "ζ = 1": [67, 67, 102, 102, 111, 111, 123, 123, 145, 145, 160, 160, 300, 300, 344, 344, 368, 368, 461, 461, 530, 530, 536, 536]}, "(ζ, ζ, 0)": {"ζ = 0": [0, 0, 0, 89, 89, 128, 129, 129, 148, 186, 206, 258, 285, 316, 329, 329, 335, 404, 413, 475, 475, 522, 522, 692], "ζ = 1/8*": [39, 40, 81, 82, 129, 134, 143, 144, 149, 193, 203, 272, 278, 326, 332, 333, 343, 389, 408, 465, 485, 526, 560, 692], "ζ = 1/4": [47, 64, 81, 126, 127, 134, 151, 156, 196, 203, 233, 278, 303, 330, 341, 343, 368, 373, 417, 449, 504, 536, 617, 690], "ζ = 3/8*": [-19, 76, 95, 98, 137, 146, 148, 162, 190, 202, 291, 296, 319, 341, 342, 344, 393, 397, 425, 430, 527, 544, 657, 685], "ζ = 5/12*": [-23, 68, 94, 97, 136, 143, 151, 163, 189, 200, 303, 305, 320, 338, 346, 346, 400, 406, 425, 426, 534, 544, 665, 683], "ζ = 1/2": [32, 32, 96, 96, 137, 137, 159, 159, 193, 193, 316, 316, 323, 323, 348, 348, 414, 414, 420, 420, 542, 542, 676, 676]}, "(0, 0, ζ)": {"ζ = 0": [0, 0, 0, 89, 89, 128, 129, 129, 148, 148, 206, 223, 316, 316, 329, 329, 404, 413, 475, 475, 475, 522, 522, 560], "ζ = 1/4*": [25, 25, 30, 90, 90, 127, 127, 136, 148, 148, 204, 214, 312, 312, 332, 332, 396, 402, 472, 472, 487, 523, 523, 558], "ζ = 1/2": [46, 46, 58, 93, 93, 122, 122, 147, 147, 150, 192, 194, 306, 306, 338, 338, 369, 395, 468, 468, 506, 526, 526, 554], "ζ = 3/4*": [62, 62, 86, 98, 98, 116, 116, 145, 145, 156, 167, 169, 302, 302, 343, 343, 358, 383, 463, 463, 523, 529, 529, 546], "ζ = 1": [67, 67, 102, 102, 111, 111, 123, 123, 145, 145, 160, 160, 300, 300, 344, 344, 368, 368, 461, 461, 530, 530, 536, 536]}}, "density_of_states": {"bin_width_cm-1": 40, "percent_of_modes": [1, 5, 9, 16, 9, 5, 3, 7, 13, 5, 6, 5, 3, 4, 1, 2, 4, 1], "percent_imaginary": 0.1}, "mean_frequency_cm-1": null, "zero_point_energy_meV_per_atom": null, "vibrational_entropy_J_per_K_mol_atoms": null, "isochoric_heat_capacity_J_per_K_mol_atoms": null}, "ground_state": {"method": "r²SCAN", "program": "our DFT code", "energy_above_hull_meV_per_atom": 18, "magnetic_order_without_4f_moments": "none"}, "notes_on_the_results": {"notes": ["The force constants are from frozen waves at 10 distinct wavevectors, on a superlattice that is at least 12 Å across. One more wave was calculated, where the interpolation was imaginary.", "There are imaginary modes at 1 of the 11 wavevectors that were calculated. The lowest calculated mode is 22i cm⁻¹ at q = (2/5, 2/5, 0). It has 83% of its kinetic energy on O, and moves the atoms mostly perpendicular to c. O moves furthest. So the crystal would probably distort at 0 K, unless zero-point motion prevents it. Heat can make such a structure stable, which harmonic phonons can't show.", "The sums over the modes don't count as values, since they need every mode to be real. With every imaginary mode taken as a real one of the same size, the sums over the zone give a mean frequency of 294 cm⁻¹, a zero-point energy of 54.7 meV per atom, and at 298 K an entropy of 23.7 and a heat capacity of 20.6 J/(K·mol of atoms).", "The dispersion's lines are in the reciprocal axes of the conventional cell, and run from Γ up to the wave that doubles the primitive cell. A point with * is interpolated, which is least sure for the lowest branches, and can make a real mode imaginary. At ζ = 0 the longitudinal modes have their shift for that direction. A mode with * that lies below the lowest calculated one may be the interpolation's own error. Here the interpolation may well make the lowest modes too soft.", "The remaining notes are on the crystal's structure and ground state.", "The crystal lies 18 meV per atom above another structure of this formula, one built by analogy with a form of LiDyO₂, in space group Pnma."]}, "run_times": {"this_property": ["Our DFT code, r²SCAN single point, 22 runs: from 8 s (8 atoms, 128 k-points) to 29 s (16 atoms, 64 k-points) on 4 vCPUs (AMD EPYC), summing to 7.5 min.", "Our DFT code, r²SCAN single point, 25 runs: from 13 s (32 atoms, 32 k-points) to 22 s (40 atoms, 24 k-points) on 16 vCPUs (AMD EPYC), summing to 7.3 min.", "Our DFT code, r²SCAN DFPT permittivity and Born charges with their ground state (8 atoms, 128 k-points): 38 s on 4 vCPUs (AMD EPYC).", "phonopy, phonon spectrum and thermal properties from given force constants (8 atoms): 4 s on 4 vCPUs (AMD EPYC).", "phonopy, phonon density of states from given force constants (8 atoms): 3 s on 4 vCPUs (AMD EPYC).", "phonopy, phonon dispersion from given force constants (8 atoms): 2 s on 4 vCPUs (AMD EPYC).", "Together these used 2.5 vCPU-hours."]}}